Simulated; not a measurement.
{"formula": "SrAc2H4S2", "space_group": "I4/mmm", "property": "Bader charges", "method": {"name": "r²SCAN, with Bader's analysis of the density", "program": "our DFT code", "known_error": "In our tests on over 100 crystals, our DFT code's and VASP's mean charges of an element differed by 0.01 e in the median, and by about 0.3 e at most, in perchlorates, where our DFT code's match a calculation with all the electrons."}, "notes": ["A Bader charge is not an oxidation state: in a salt it's usually smaller, and in an alloy it also counts how the atoms share the space.", "Our own script averages the atoms' charges, and gives any maximum of the density on a bond between two like atoms of a non-metal or metalloid to those atoms.", "The values leave out spin–orbit coupling.", "The remaining notes are on the crystal's structure and ground state.", "The gap in r²SCAN is typically 20 to 30% too narrow, by our tests."], "structure": {"cell": {"a": 4.202, "c": 19.559}, "sites": [["Sr", "2a", 0, 0, 0], ["Ac", "4e", 0, 0, 0.3465], ["H", "8g", 0, 0.5, 0.0714], ["S", "4e", 0, 0, 0.1904]], "relaxed_in": "r²SCAN", "starting_structure": "a calculated one, made by putting other elements into a structure from the Materials Project or the Crystallography Open Database and relaxing it with the learned potential PET-OMat"}, "values": {"mean_charges_e": {"Sr": 1.53, "Ac": 2.05, "H": -0.72, "S": -1.38}, "mean_basin_volumes_Å3": {"Sr": 19.2, "Ac": 23.8, "H": 12.3, "S": 28.4}}, "ground_state": {"method": "r²SCAN", "program": "our DFT code", "energy_above_hull_meV_per_atom": 50, "magnetic_order": "none"}, "run_times": {"this_property": ["Our DFT code, r²SCAN single point with Bader charges (9 atoms, 243 k-points): 18 s on 4 vCPUs (Intel Xeon)."]}}